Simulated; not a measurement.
{"material": "PbTiO₃/NaTa₀.₇₅Nb₀.₂₅O₃ on PbTiO₃(001)", "family": "junctions of perovskite oxides", "design": {"substrate": "PbTiO3", "face": "001", "first": "PbTiO3", "second": "NaTa0.75Nb0.25O3"}, "junction": "PbTiO₃/NaTa₀.₇₅Nb₀.₂₅O₃ on PbTiO₃(001)", "structure": "perovskite", "substrate": "PbTiO₃", "face": "(001)", "method": {"program": "dft", "version": "0.2.0 for most permittivities and relaxations of superlattices", "settings": "PAW at 520 eV. Each layer is relaxed in r²SCAN as a strained bulk crystal. Its band edges are those of a dielectric-dependent hybrid, which is PBE0 with its share of exact exchange set once to the inverse of the layer's electronic permittivity in r²SCAN. r²SCAN adds the shifts from a finer k-mesh and from spin–orbit coupling. The potentials at the atoms of an r²SCAN superlattice line up the two layers, whose middles are held while the interfaces relax, and the barriers are the mean of its two interfaces'."}, "check_against_measurements": {"summary": "The barrier for holes was compared with five measured junctions (Schafranek et al., 2011; Treske et al., 2015; Baniecki et al., 2017; Kim et al., 2019; Hoffmann et al., 2026), which are too few for a verdict. Two of the five are photoemission values that their authors think 0.3 and 0.4 eV too small, and two more junctions were left out since laboratories disagree. Its mean error was 0.58 eV in a value, more than the measured values' mean size of 0.34 eV, and 0.43 eV in a change between two junctions, which beats predicting no change (0.73 eV) only through one of the five. Two barriers calculated as 1.1 eV were measured as 0.16 and 0.30 eV, and one calculated as −0.54 eV as 0.15 eV. HSE06, which hadn't been chosen beforehand, did better on the same five, with 0.37 eV in a value and 0.16 eV in a change. The barrier for electrons did worse than predicting no change, with a mean error of 1.2 eV on six junctions, whose values were derived from valence offsets and gaps, or from tunnelling fits that their authors call underestimates (Kim et al., 2017 and 2019; Cho et al., 2021). Alloys and the gaps are unchecked.", "properties": {"barrier for holes": {"bar": "missed, with too few cases, an error in a change of 0.43 eV, against a bar of 0.35 and 0.73 for predicting no change, and an error in a value of 0.58 eV, against a bar of 0.17", "least_change_taken_as_resolved": "0.75 eV"}}, "failed": {"barrier for electrons": "an error in a change of 0.83 eV, against a bar of 0.13 and 0.27 for predicting no change"}}, "warnings": "An alloy is one small ordered cell, the interfaces are undoped, and the atoms don't vibrate. Whether a layer could be grown, or would relax its strain, separate or take another structure, is untested. Each bulk layer keeps a centre of inversion, so a ferroelectric is calculated unpolarised. The superlattice's free planes can polarise. In five junctions with a titanate, barring their moves in the plane changed the r²SCAN line-up by up to 0.05 eV. Relaxed in the DFT code's r²SCAN, eleven alloys' lattice constants lay from 0.1% below to 0.8% above the interpolated ones, so an alloy's strains can be out by that much. Two B cations in equal amounts are in rock-salt order, whose gap may be far from a random alloy's. The layers share an AO plane at one interface and a BO₂ plane at the other, and the barriers are the mean of the two. Those planes leave no charge even where the cations' valences differ, so any electron gas is left out.", "definitions": "The barrier for electrons is the second layer's conduction edge less the first's, and that for holes is the first's valence edge less the second's. Of the four methods, the last is the result, and the only one that the check against measurements speaks of. The substrate only sets the lattice in the plane. Strain is positive under tension, against a lattice that in an alloy is interpolated linearly between calculated ones.", "barriers_from_the_first_layer_into_the_second_eV": {"r²SCAN": {"electrons": 0.057, "holes": 0.736}, "HSE06": {"electrons": -0.101, "holes": 1.026}, "dielectric-dependent hybrid": {"electrons": 0.168, "holes": 1.269}, "that hybrid with spin–orbit coupling": {"electrons": 0.178, "holes": 1.268}}, "calculated_alignment": "straddling (type I)", "layers": [{"material": "PbTiO₃", "is_an_ordered_model_of_an_alloy": false, "strains_along_the_cell_vectors_in_the_plane_percent": [0.0, 0.0], "principal_strains_in_the_plane_percent": [-0.0, -0.0], "strain_along_the_growth_percent": -0.04, "mean_bonds_A": {"Ti–O": 1.969}, "mean_B_O_B_angles_degrees": {"in the plane": 175.1, "across the plane": 173.2}, "electronic_permittivity_r2scan": 7.59, "share_of_exact_exchange": 0.132, "orbitals_of_the_edges_r2scan": {"valence": {"O 2p": 0.735, "Pb 6s": 0.264}, "conduction": {"Ti 3d": 0.999}}, "gap_eV": {"r²SCAN": 1.869, "HSE06": 2.681, "dielectric-dependent hybrid": 2.5, "that hybrid with spin–orbit coupling": 2.467}, "structure_before_relaxing_A": {"symbols": ["O", "O", "O", "O", "O", "O", "O", "O", "O", "O", "O", "O", "Ti", "Ti", "Ti", "Ti", "Pb", "Pb", "Pb", "Pb"], "cell": [[5.564, 0.0, 0.0], [0.0, 5.564, 0.0], [0.0, 0.0, 7.869]], "positions": [[1.2519, 1.5301, -0.196717], [4.0339, 1.2519, 0.196717], [1.5301, 4.3121, -0.196717], [4.3121, 4.0339, 0.196717], [0.278211, 0.0, 1.96725], [2.503789, 2.782, 1.96725], [1.2519, 1.5301, 4.131217], [4.0339, 1.2519, 3.737783], [1.5301, 4.3121, 4.131217], [4.3121, 4.0339, 3.737783], [-0.278211, 0.0, 5.90175], [3.060211, 2.782, 5.90175], [0.0, 0.0, 0.0], [2.782, 2.782, 0.0], [0.0, 0.0, 3.9345], [2.782, 2.782, 3.9345], [2.782, 0.0, 1.96725], [0.0, 2.782, 1.96725], [2.782, 0.0, 5.90175], [0.0, 2.782, 5.90175]]}, "structure_after_relaxing_A": {"symbols": ["O", "O", "O", "O", "O", "O", "O", "O", "O", "O", "O", "O", "Ti", "Ti", "Ti", "Ti", "Pb", "Pb", "Pb", "Pb"], "cell": [[5.564, 0.0, 0.0], [0.0, 5.564, 0.0], [0.0, 0.0, 7.865504]], "positions": [[1.386644, 1.395378, 7.780727], [4.168644, 1.386622, 0.084777], [1.395356, 4.177378, 7.780727], [4.177356, 4.168622, 0.084777], [0.11745, 0.000307, 1.966376], [2.66455, 2.782307, 1.966376], [1.386644, 1.395378, 4.017528], [4.168644, 1.386622, 3.847975], [1.395356, 4.177378, 4.017528], [4.177356, 4.168622, 3.847975], [5.44655, -0.000307, 5.899128], [2.89945, 2.781693, 5.899128], [-0.0, 0.0, 0.0], [2.782, 2.782, 0.0], [-0.0, 0.0, 3.932752], [2.782, 2.782, 3.932752], [2.786169, -0.000458, 1.966376], [-0.004169, 2.781542, 1.966376], [2.777831, 0.000458, 5.899128], [0.004169, 2.782458, 5.899128]]}}, {"material": "NaTa₀.₇₅Nb₀.₂₅O₃", "is_an_ordered_model_of_an_alloy": true, "strains_along_the_cell_vectors_in_the_plane_percent": [1.33, 1.33], "principal_strains_in_the_plane_percent": [1.33, 1.33], "strain_along_the_growth_percent": -0.28, "mean_bonds_A": {"Ta–O": 1.988, "Nb–O": 1.99}, "mean_B_O_B_angles_degrees": {"in the plane": 160.8, "across the plane": 157.0}, "electronic_permittivity_r2scan": 4.95, "share_of_exact_exchange": 0.202, "orbitals_of_the_edges_r2scan": {"valence": {"O 2p": 0.997}, "conduction": {"O 2p": 0.019, "Ta 5d": 0.412, "Nb 4d": 0.566}}, "gap_eV": {"r²SCAN": 2.663, "HSE06": 3.606, "dielectric-dependent hybrid": 3.937, "that hybrid with spin–orbit coupling": 3.913}, "structure_before_relaxing_A": {"symbols": ["O", "O", "O", "O", "O", "O", "O", "O", "O", "O", "O", "O", "Ta", "Ta", "Ta", "Nb", "Na", "Na", "Na", "Na"], "cell": [[5.564, 0.0, 0.0], [0.0, 5.564, 0.0], [0.0, 0.0, 7.703712]], "positions": [[1.2519, 1.5301, -0.192604], [4.0339, 1.2519, 0.192604], [1.5301, 4.3121, -0.192604], [4.3121, 4.0339, 0.192604], [0.278184, 0.0, 1.925928], [2.503816, 2.782, 1.925928], [1.2519, 1.5301, 4.04446], [4.0339, 1.2519, 3.659252], [1.5301, 4.3121, 4.04446], [4.3121, 4.0339, 3.659252], [-0.278184, 0.0, 5.777784], [3.060184, 2.782, 5.777784], [0.0, 0.0, 0.0], [2.782, 2.782, 0.0], [0.0, 0.0, 3.851856], [2.782, 2.782, 3.851856], [2.782, 0.0, 1.925928], [0.0, 2.782, 1.925928], [2.782, 0.0, 5.777784], [0.0, 2.782, 5.777784]]}, "structure_after_relaxing_A": {"symbols": ["O", "O", "O", "O", "O", "O", "O", "O", "O", "O", "O", "O", "Ta", "Ta", "Ta", "Nb", "Na", "Na", "Na", "Na"], "cell": [[5.564, 0.0, 0.0], [0.0, 5.564, 0.0], [-0.000463, -0.000988, 7.74324]], "positions": [[1.263532, 1.515994, 7.466578], [4.045643, 1.265018, 0.276278], [1.517894, 4.297993, 7.466961], [4.300004, 4.047018, 0.276662], [0.389902, 0.051691, 1.935518], [2.391982, 2.833312, 1.935548], [1.254655, 1.522597, 4.147707], [4.039595, 1.256182, 3.595923], [1.523942, 4.30683, 4.147317], [4.308882, 4.040415, 3.595532], [5.173635, -0.052679, 5.807722], [3.171555, 2.7297, 5.807692], [0.0, -0.0, 0.0], [2.782, 2.782, 0.0], [-0.000232, -0.000494, 3.87162], [2.781768, 2.781506, 3.87162], [2.814056, -0.096437, 1.939722], [-0.034098, 2.686741, 1.939811], [2.749481, 0.095448, 5.803518], [0.033635, 2.876271, 5.803429]]}}], "superlattice": {"thicknesses_A": {"NaTa₀.₇₅Nb₀.₂₅O₃": 21.3, "PbTiO₃": 25.6}, "atoms_held": [1, 3, 6, 8, 11, 14, 17, 20, 23, 26, 29, 31, 34, 36, 39, 42, 45, 48, 51, 53, 56, 59, 63, 66, 70, 73, 76, 79, 82, 85, 89, 92, 95, 98, 102, 105, 108, 111, 115, 118], "structure_before_relaxing_A": {"symbols": ["O", "O", "O", "O", "O", "O", "O", "O", "O", "O", "O", "O", "O", "O", "O", "O", "O", "O", "O", "O", "O", "O", "O", "O", "O", "O", "O", "O", "O", "O", "O", "O", "O", "Ta", "Ta", "Ta", "Ta", "Ta", "Ta", "Ta", "Ta", "Nb", "Nb", "Nb", "Na", "Na", "Na", "Na", "Na", "Na", "Na", "Na", "Na", "Na", "Na", "O", "O", "O", "O", "O", "O", "O", "O", "O", "O", "O", "O", "O", "O", "O", "O", "O", "O", "O", "O", "O", "O", "O", "O", "O", "O", "O", "O", "O", "O", "O", "O", "O", "O", "O", "O", "O", "O", "O", "Ti", "Ti", "Ti", "Ti", "Ti", "Ti", "Ti", "Ti", "Ti", "Ti", "Ti", "Ti", "Ti", "Pb", "Pb", "Pb", "Pb", "Pb", "Pb", "Pb", "Pb", "Pb", "Pb", "Pb", "Pb", "Pb"], "cell": [[5.564, 0.0, 0.0], [0.0, 5.564, 0.0], [-0.001273, -0.002717, 46.856798]], "positions": [[1.262722, 1.514265, 46.580136], [1.263532, 1.515994, 7.466578], [1.263069, 1.515006, 15.209818], [4.04518, 1.26403, 8.019518], [4.044717, 1.263042, 15.762758], [1.517084, 4.296264, 46.580519], [1.517894, 4.297993, 7.466961], [1.517431, 4.297005, 15.210201], [4.299541, 4.04603, 8.019902], [4.299078, 4.045042, 15.763142], [0.389902, 0.051691, 1.935518], [0.389439, 0.050703, 9.678758], [0.388976, 0.049715, 17.421998], [2.391982, 2.833312, 1.935548], [2.391519, 2.832324, 9.678788], [2.391056, 2.831336, 17.422028], [1.254655, 1.522597, 4.147707], [1.254192, 1.521609, 11.890947], [1.253729, 1.520621, 19.634187], [4.039595, 1.256182, 3.595923], [4.039132, 1.255194, 11.339163], [4.038669, 1.254206, 19.082403], [1.523942, 4.30683, 4.147317], [1.523479, 4.305842, 11.890557], [1.523016, 4.304854, 19.633797], [4.308882, 4.040415, 3.595532], [4.308419, 4.039427, 11.338772], [4.307956, 4.038439, 19.082012], [5.173635, 5.511321, 5.807722], [5.173172, 5.510333, 13.550962], [3.171555, 2.7297, 5.807692], [3.171092, 2.728712, 13.550932], [3.170629, 2.727724, 21.294172], [0.0, 0.0, 0.0], [5.563537, 5.563012, 7.74324], [5.563074, 5.562024, 15.48648], [2.781537, 2.781012, 7.74324], [2.781074, 2.780024, 15.48648], [5.563768, 5.563506, 3.87162], [5.563305, 5.562518, 11.61486], [5.562842, 5.56153, 19.3581], [2.781768, 2.781506, 3.87162], [2.781305, 2.780518, 11.61486], [2.780842, 2.77953, 19.3581], [2.814056, 5.467563, 1.939722], [2.813593, 5.466575, 9.682962], [2.81313, 5.465587, 17.426202], [5.529902, 2.686741, 1.939811], [5.529439, 2.685753, 9.683051], [5.528976, 2.684765, 17.426291], [2.749481, 0.095448, 5.803518], [2.749018, 0.09446, 13.546758], [0.033635, 2.876271, 5.803429], [0.033172, 2.875283, 13.546669], [0.032709, 2.874295, 21.289909], [1.385371, 1.392661, 23.175509], [1.385371, 1.392661, 31.041013], [1.385371, 1.392661, 38.906517], [4.167371, 1.383905, 23.345063], [4.167371, 1.383905, 31.210567], [4.167371, 1.383905, 39.076071], [4.168644, 1.386622, 0.084777], [1.394083, 4.174661, 23.175509], [1.394083, 4.174661, 31.041013], [1.394083, 4.174661, 38.906517], [4.176083, 4.165905, 23.345063], [4.176083, 4.165905, 31.210567], [4.176083, 4.165905, 39.076071], [4.177356, 4.168622, 0.084777], [0.116177, 5.56159, 25.226662], [0.116177, 5.56159, 33.092166], [0.116177, 5.56159, 40.95767], [2.663277, 2.77959, 25.226662], [2.663277, 2.77959, 33.092166], [2.663277, 2.77959, 40.95767], [1.385371, 1.392661, 27.277814], [1.385371, 1.392661, 35.143318], [1.385371, 1.392661, 43.008822], [4.167371, 1.383905, 27.108261], [4.167371, 1.383905, 34.973765], [4.167371, 1.383905, 42.839269], [1.394083, 4.174661, 27.277814], [1.394083, 4.174661, 35.143318], [1.394083, 4.174661, 43.008822], [4.176083, 4.165905, 27.108261], [4.176083, 4.165905, 34.973765], [4.176083, 4.165905, 42.839269], [5.445277, 5.560976, 21.29391], [5.445277, 5.560976, 29.159414], [5.445277, 5.560976, 37.024918], [5.445277, 5.560976, 44.890422], [2.898177, 2.778976, 29.159414], [2.898177, 2.778976, 37.024918], [2.898177, 2.778976, 44.890422], [5.562727, 5.561283, 23.260286], [5.562727, 5.561283, 31.12579], [5.562727, 5.561283, 38.991294], [2.780727, 2.779283, 23.260286], [2.780727, 2.779283, 31.12579], [2.780727, 2.779283, 38.991294], [2.782, 2.782, 0.0], [5.562727, 5.561283, 27.193038], [5.562727, 5.561283, 35.058542], [5.562727, 5.561283, 42.924046], [2.780727, 2.779283, 27.193038], [2.780727, 2.779283, 35.058542], [2.780727, 2.779283, 42.924046], [2.784896, 5.560825, 25.226662], [2.784896, 5.560825, 33.092166], [2.784896, 5.560825, 40.95767], [5.558558, 2.778825, 25.226662], [5.558558, 2.778825, 33.092166], [5.558558, 2.778825, 40.95767], [2.776558, 5.561741, 21.29391], [2.776558, 5.561741, 29.159414], [2.776558, 5.561741, 37.024918], [2.776558, -0.002259, 44.890422], [0.002896, 2.779741, 29.159414], [0.002896, 2.779741, 37.024918], [0.002896, 2.779741, 44.890422]]}, "structure_after_relaxing_A": {"symbols": ["O", "O", "O", "O", "O", "O", "O", "O", "O", "O", "O", "O", "O", "O", "O", "O", "O", "O", "O", "O", "O", "O", "O", "O", "O", "O", "O", "O", "O", "O", "O", "O", "O", "Ta", "Ta", "Ta", "Ta", "Ta", "Ta", "Ta", "Ta", "Nb", "Nb", "Nb", "Na", "Na", "Na", "Na", "Na", "Na", "Na", "Na", "Na", "Na", "Na", "O", "O", "O", "O", "O", "O", "O", "O", "O", "O", "O", "O", "O", "O", "O", "O", "O", "O", "O", "O", "O", "O", "O", "O", "O", "O", "O", "O", "O", "O", "O", "O", "O", "O", "O", "O", "O", "O", "O", "Ti", "Ti", "Ti", "Ti", "Ti", "Ti", "Ti", "Ti", "Ti", "Ti", "Ti", "Ti", "Ti", "Pb", "Pb", "Pb", "Pb", "Pb", "Pb", "Pb", "Pb", "Pb", "Pb", "Pb", "Pb", "Pb"], "cell": [[5.564, 0.0, 0.0], [0.0, 5.564, 0.0], [-0.001273, -0.002717, 46.856798]], "positions": [[1.446151, 1.392972, 46.685992], [1.263532, 1.515994, 7.466578], [1.232436, 1.551194, 15.197104], [4.04518, 1.26403, 8.019518], [4.006885, 1.232808, 15.736565], [1.352361, 4.163782, 46.687945], [1.517894, 4.297993, 7.466961], [1.54707, 4.334661, 15.236488], [4.299541, 4.04603, 8.019902], [4.334202, 4.017847, 15.758838], [0.344157, 0.042677, 1.964383], [0.389439, 0.050703, 9.678758], [0.351573, 0.137099, 17.409412], [2.454926, 2.795705, 1.945417], [2.391519, 2.832324, 9.678788], [2.431048, 2.823289, 17.411723], [1.195411, 1.55679, 4.157696], [1.254192, 1.521609, 11.890947], [1.176462, 1.622633, 19.59011], [3.977762, 1.186948, 3.629978], [4.039132, 1.255194, 11.339163], [3.991072, 1.22515, 19.152012], [1.56735, 4.339622, 4.135176], [1.523479, 4.305842, 11.890557], [1.612448, 4.407338, 19.458368], [4.36285, 3.979201, 3.620568], [4.308419, 4.039427, 11.338772], [4.362228, 4.012952, 19.099305], [5.16647, 5.472838, 5.817986], [5.173172, 5.510333, 13.550962], [3.165201, 2.706632, 5.811166], [3.171092, 2.728712, 13.550932], [3.013637, 2.878452, 21.296318], [-0.020712, -0.052229, 0.067274], [5.563537, 5.563012, 7.74324], [5.548542, 5.508748, 15.48399], [2.781537, 2.781012, 7.74324], [2.759207, 2.721994, 15.477624], [5.533943, 5.682507, 3.90784], [5.563305, 5.562518, 11.61486], [5.534997, 5.471567, 19.333107], [2.805127, 2.904682, 3.870817], [2.781305, 2.780518, 11.61486], [2.713087, 2.685212, 19.361065], [2.755528, 5.554571, 1.906993], [2.813593, 5.466575, 9.682962], [2.777412, 5.375298, 17.39874], [5.571266, 2.759276, 1.906217], [5.529439, 2.685753, 9.683051], [5.509074, 2.60228, 17.413744], [2.739107, 0.178182, 5.799823], [2.749018, 0.09446, 13.546758], [0.038391, 2.947112, 5.808911], [0.033172, 2.875283, 13.546669], [-0.108933, 2.690933, 21.496275], [1.420525, 1.427817, 23.137213], [1.385371, 1.392661, 31.041013], [1.368784, 1.4624, 38.903221], [4.215954, 1.40466, 23.330922], [4.167371, 1.383905, 31.210567], [4.18089, 1.446195, 39.063525], [4.244821, 1.515945, 0.172689], [1.47897, 4.226155, 23.203801], [1.394083, 4.174661, 31.041013], [1.409335, 4.247746, 38.903356], [4.228492, 4.182536, 23.3713], [4.176083, 4.165905, 31.210567], [4.167442, 4.230018, 39.061184], [4.098337, 4.282995, 0.193968], [0.166381, 5.616021, 25.231159], [0.116177, 5.56159, 33.092166], [0.115666, 5.659186, 40.958462], [2.7821, 2.796947, 25.227869], [2.663277, 2.77959, 33.092166], [2.66951, 2.883466, 40.954197], [1.450103, 1.39191, 27.281818], [1.385371, 1.392661, 35.143318], [1.381342, 1.461997, 43.015547], [4.24555, 1.423327, 27.14387], [4.167371, 1.383905, 34.973765], [4.206457, 1.475318, 42.833297], [1.472926, 4.209215, 27.249299], [1.394083, 4.174661, 35.143318], [1.399552, 4.250083, 43.016601], [4.237289, 4.169792, 27.134732], [4.176083, 4.165905, 34.973765], [4.154523, 4.256634, 42.829428], [5.446393, 5.503893, 21.293169], [5.533035, 5.573337, 29.160929], [5.445277, 5.560976, 37.024918], [5.404761, 5.655484, 44.895357], [2.930431, 2.803134, 29.163171], [2.898177, 2.778976, 37.024918], [2.955839, 2.882675, 44.883299], [5.447893, 5.52105, 23.270248], [5.562727, 5.561283, 31.12579], [5.558262, 5.467914, 38.974687], [2.687477, 2.721697, 23.262037], [2.780727, 2.779283, 31.12579], [2.783587, 2.682652, 38.996564], [2.753594, 2.696864, 0.08836], [5.451818, 5.531603, 27.195602], [5.562727, 5.561283, 35.058542], [5.547209, 5.453411, 42.899322], [2.674868, 2.741078, 27.203331], [2.780727, 2.779283, 35.058542], [2.785204, 2.660018, 42.958754], [2.594959, 5.439806, 25.251964], [2.784896, 5.560825, 33.092166], [2.763839, 5.339475, 40.950683], [5.352383, 2.680184, 25.204907], [5.558558, 2.778825, 33.092166], [5.569365, 2.57162, 40.950045], [2.69256, 5.453155, 21.468545], [2.62893, 5.510106, 29.174988], [2.776558, 5.561741, 37.024918], [2.747312, -0.212813, 44.876344], [-0.127901, 2.729984, 29.157731], [0.002896, 2.779741, 37.024918], [-0.024025, 2.613351, 44.870034]]}}, "run_times": ["r²SCAN relaxation of a strained layer in the DFT code, 4 runs (20 atoms): 33 to 101 s each on 16 vCPUs (AMD EPYC, Intel Xeon).", "r²SCAN bands and permittivity of a strained layer in the DFT code, 2 runs (20 atoms): 102 to 143 s each on 16 vCPUs (Intel Xeon).", "r²SCAN, HSE06, dielectric-dependent hybrid and spin–orbit levels of a strained layer in the DFT code, 2 runs (20 atoms): 115 to 221 s each on 16 vCPUs (AMD EPYC, Intel Xeon).", "r²SCAN relaxation of the superlattice (120 atoms): 507 s on 16 vCPUs (Intel Xeon)."]}